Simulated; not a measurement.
{"formula": "Ti3SnO8", "space_group": "P2", "property": "spontaneous polarisation and its reversal", "method": {"name": "r²SCAN, by the Berry phase along a path from a relaxed non-polar structure, at 0 K", "program": "The DFT code, with our own scripts for that structure, the path, the branch and the barrier", "known_error": "In our tests on 22 ferroelectric phases, the polarisation at 0 K was typically 28% from the one measured at finite temperature and usually too high, by half or more in all five with barriers under 5 meV per atom. At worst it was 6.6 times the measured one in SrBi₂Ta₂O₉ and 3.5 times in Sn₂P₂S₆, or 1.9 and 2.3 times other published values, which we took up only after seeing those misses. No measurement tests the barrier or the field."}, "notes": ["The polarisation by this route is the change from the reference, a non-polar structure halfway to the reversed crystal, on the one branch that the Berry phase follows over 6 points of a path from there to the crystal, which are interpolated and not relaxed. It is the charge that this route carries, and one that moves other atoms, or turns whole molecules, can give another size or the opposite sign.", "The reference was relaxed with its symmetry held, and is given with its own axes, origin and order of sites.", "The shifts of the crystal's sites run from the reference to the crystal, and are measured from the mean of the O atoms.", "The reference is the top of the path. Another route could be easier.", "The ideal field comes from the path's steepest slope of the energy against the polarisation, with the whole crystal turning over at once. Real crystals switch at far lower fields, by moving the walls between domains, if they don't break down first.", "The search went on to far references, which take a large shear, or a shift of over 1.2 Å for some atom or 0.56 Å as a root mean square.", "Of six far references that were found, DFT was given only the two that a learned potential, PET-OMat, chose after relaxing each itself. No value here is the potential's.", "Where a cation has a lone pair, as Pb, Bi and Sn can, r²SCAN can greatly overstate the polar distortion, as it did in PbTiO₃ and Sn₂P₂S₆.", "Beside a near reference, a far one is taken for the top of the polar well only where a firm path with a low barrier leads to it.", "The values leave out spin–orbit coupling.", "The remaining notes are on the crystal's structure and ground state.", "The gap in r²SCAN is typically 20 to 30% too narrow, by our tests."], "caution": "Some of these results are doubtful; see the notes after them.", "structure": {"cell": {"a": 4.599, "b": 5.589, "c": 4.97, "beta": 90.49}, "sites": [["Ti", "1a", 0, 0, 0], ["Ti", "1b", 0, 0.658, 0.5], ["Ti", "1c", 0.5, 0.5131, 0], ["Sn", "1d", 0.5, 0.1578, 0.5], ["O", "2e", 0.2188, 0.9296, 0.6772], ["O", "2e", 0.2324, 0.7054, 0.175], ["O", "2e", 0.2651, 0.2091, 0.155], ["O", "2e", 0.2694, 0.4453, 0.6739]], "relaxed_in": "r²SCAN", "starting_structure": "a calculated one from the Alexandria database"}, "values": {"spontaneous_polarisation_μC_per_cm2": null, "switching_barrier_upper_bound_meV_per_atom": 80.2, "polar_well_depth_upper_bound_meV_per_atom": 80.2, "ideal_switching_field_upper_bound_MV_per_cm": 96.3, "polarisation_by_this_route_μC_per_cm2": 19.5, "its_components_along_the_axes_μC_per_cm2": {"b": 19.5}, "quanta_between_branches_μC_per_cm2": {"b": 70.1}, "shifts_along_the_polarisation_Å": {"Ti1": -0.4, "Ti2": 0.21, "Ti3": -0.06, "Sn": 0.48, "O1": 0.05, "O2": -0.08, "O3": -0.08, "O4": 0.12}, "reference_band_gap_eV": 2.99, "reference_energy_above_the_crystal_meV_per_atom": 80.2, "reference_structure": {"space_group": "P-4", "cell": {"a": 4.818, "c": 5.458}, "sites": [["Ti", "1a", 0, 0, 0], ["Ti", "2g", 0, 0.5, 0.4515], ["Sn", "1c", 0.5, 0.5, 0], ["O", "4h", 0.1878, 0.2896, 0.1509], ["O", "4h", 0.23, 0.2833, 0.6479]]}}, "ground_state": {"method": "r²SCAN", "program": "dft", "energy_above_hull_meV_per_atom": 23, "magnetic_order": "none"}, "notes_on_the_results": {"notes": ["The polarisation is given as this route's and not as the crystal's, since the route carries so little charge for its barrier that a field is unlikely to drive it.", "The path has a gap at every point that was calculated.", "Another reference, in space group P-42m, lies 120 meV per atom above the crystal. Its unrelaxed path's barrier is 120 meV per atom. It gives the same polarisation.", "Another reference, in space group C222, lies 132 meV per atom above the crystal. Its unrelaxed path's barrier is 247 meV per atom. By that route the polarisation would be 121 μC/cm² along −b, since other atoms end in other places, and so more or less charge is carried across the crystal.", "Another reference, in space group C222, lies 132 meV per atom above the crystal. Its unrelaxed path's barrier is 283 meV per atom. By that route the polarisation would be 160 μC/cm² along +b, since other atoms end in other places, and so more or less charge is carried across the crystal.", "Another reference, in space group P2/m, lies 388 meV per atom above the crystal. Its unrelaxed path's barrier is 388 meV per atom. By that route the polarisation would be 121 μC/cm² along −b, since other atoms end in other places, and so more or less charge is carried across the crystal.", "Another reference, in space group P2/m, lies 388 meV per atom above the crystal. Its unrelaxed path's barrier is 388 meV per atom. By that route the polarisation would be 160 μC/cm² along +b, since other atoms end in other places, and so more or less charge is carried across the crystal.", "A far one, in space group C222, lies 19.4 meV per atom above the crystal. It gives no polarisation, since a point on the way to it couldn't be calculated."]}, "run_times": {"this_property": ["r²SCAN relaxation, 13 runs (12 atoms): from 7 s (60 k-points, 2 steps) to 40 s (96 k-points, 16 steps) on 4 vCPUs (AMD EPYC), summing to 3.8 min.", "r²SCAN relaxation, 2 runs (12 atoms, 90 k-points, 2 steps): 5 s each on 16 vCPUs (AMD EPYC).", "r²SCAN single point, 8 runs (12 atoms): from 9 s (288 k-points) to 17 s (300 k-points) on 4 vCPUs (AMD EPYC), summing to 1.9 min.", "r²SCAN single point with band energies, 16 runs (12 atoms): from 7 s (5×5×5 k-mesh, bands at 3 k-points) to 17 s (72 k-points, bands at 84 k-points) on 4 vCPUs (AMD EPYC), summing to 3.1 min.", "r²SCAN single point with band energies, 2 runs (12 atoms, 90 k-points, bands at 152 k-points): 6 to 8 s each on 16 vCPUs (AMD EPYC).", "r²SCAN single point with Berry-phase polarisation, 49 runs (12 atoms): from 21 s (180 k-points) to 79 s (7×7×7 k-mesh) on 4 vCPUs, summing to 37 min.", "The learned potential PET-OMat, screening of polarisation-switching paths (12 atoms, 6 paths): 31 s on 4 vCPUs (AMD EPYC).", "r²SCAN single point with Berry-phase polarisation, stopped by an error, 4 runs (12 atoms, 180 k-points): 10 to 27 s each on 16 vCPUs, summing to 69 s.", "Together these used 3.5 vCPU-hours."]}}